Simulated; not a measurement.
{"formula": "MoO3", "space_group": "P6_3", "property": "electronic permittivity and Born charges", "method": {"name": "HSE06 perturbation theory, with the ions held, on the structure from r²SCAN", "program": "dft", "known_error": "In our tests of HSE06 on 19 crystals without moments, the electronic permittivity was typically 2% from the measured one, and at worst 35% too low."}, "notes": ["The indices and the reflectance, at normal incidence, hold well below the gap and above the vibrations, and the polarisability is by Clausius and Mossotti's relation. A single permittivity is a mean over directions, and the single index and the reflectance follow from the mean electronic permittivity. The principal indices are listed lowest first, and the birefringence is their spread.", "Tensors have x along a and y in the plane of a and b, and a Born tensor is that of the atom at its site's listed position, with a row for each direction of the field.", "The structure's stability wasn't tested in HSE06.", "The remaining notes are on the crystal's structure and ground state.", "The gap in r²SCAN is typically 20 to 30% too narrow, by our tests."], "caution": "The crystal's structure or ground state is in some doubt; see the notes after the results.", "values": {"electronic_permittivity": 5.17, "refractive_index": 2.27, "principal_refractive_indices": [2.192, 2.314, 2.314], "birefringence": 0.121, "reflectance_below_the_gap": 0.151, "electronic_polarisability_Å3_per_formula_unit": 6.78, "electronic_permittivity_tensor": [[5.35, 0, 0], [0, 5.35, 0], [0, 0, 4.81]], "born_charges_e": [{"site": "Mo", "mean": 6.95, "tensor": [[7.44, -0.24, 0], [0.24, 7.44, 0], [0, 0, 5.97]]}, {"site": "O", "mean": -2.32, "tensor": [[-2.85, -1.49, -1.62], [-1.65, -2.11, -0.99], [-1.32, -0.82, -1.99]]}]}, "measured": ["Measured on MoO3 (Pnma): electronic permittivity 5 (300 K, average over directions).", "Measured on MoO3 (Pnma): electronic permittivity 5.31.", "Measured on MoO3 (Pnma): refractive index 2.3."], "structure": {"cell": {"a": 4.937, "c": 4.629}, "sites": [["Mo", "2b", "1/3", "2/3", 0], ["O", "6c", 0.0007, 0.3733, 0.8224]], "relaxed_in": "r²SCAN", "starting_structure": "a calculated one from the Alexandria database"}, "ground_state": {"method": "r²SCAN", "program": "dft", "energy_above_hull_meV_per_atom": 52, "magnetic_order": "none"}, "notes_on_the_results": {"notes": ["The remaining notes are on the crystal's structure and ground state.", "The crystal lies 52 meV per atom above another structure of this formula, one from the Materials Project in space group P2_1/c.", "Another structure of this formula, a measured one (COD 9014987) in space group Pnma, lies 24 meV per atom below the crystal."]}, "run_times": {"this_property": ["HSE06 single point (8 atoms, 4×4×4 k-mesh): 6 s on 16 vCPUs (AMD EPYC).", "HSE06 DFPT permittivity and Born charges with their ground state (8 atoms, 4×4×4 k-mesh, further k-points of its own for the field's response): 27 s on 16 vCPUs (AMD EPYC).", "Together these used 8.8 vCPU-minutes."]}}